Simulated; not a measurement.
{"formula": "Nb3Mo3Al2", "space_group": "R32", "property": "electric field gradients and quadrupole couplings", "method": {"name": "r²SCAN", "program": "dft", "known_error": "In our tests on 74 crystals, 83 quadrupole couplings of various elements lay typically 10% from the measured ones, and within 25% four times in five, though small ones can be far off."}, "notes": ["The gradients are for atoms at rest. Vzz is the tensor's principal value of largest size. A coupling is the size of eQVzz/h, for the isotope's tabulated quadrupole moment Q (Stone, IAEA, INDC(NDS)-0833, 2021)."], "caution": "Some of these results are doubtful; see the notes after them.", "values": {"sites": {"Nb": {"Vzz_1e21_V_per_m2": 9.88, "asymmetry": 0.03, "isotope": "93Nb", "quadrupole_coupling_size_MHz": 76.4, "highest_NQR_line_MHz": 12.7}, "Mo": {"Vzz_1e21_V_per_m2": 14.7, "asymmetry": 0.04, "isotope": "95Mo", "quadrupole_coupling_size_MHz": 7.81, "highest_NQR_line_MHz": 2.34}, "Al": {"Vzz_1e21_V_per_m2": 0.07, "asymmetry": 0.0, "Vzz_axis": "along c", "isotope": "27Al", "quadrupole_coupling_size_MHz": 0.237, "highest_NQR_line_MHz": 0.071}}}, "structure": {"cell": {"a": 7.172, "c": 8.741}, "sites": [["Nb", "9d", 0.7473, 0, 0], ["Mo", "9e", 0.2508, 0, 0.5], ["Al", "6c", 0, 0, 0.2526]], "relaxed_in": "r²SCAN", "starting_structure": "a calculated one from the Materials Project"}, "ground_state": {"method": "r²SCAN", "program": "dft", "energy_above_hull_meV_per_atom": 30, "magnetic_order": "none"}, "notes_on_the_results": {"notes": ["By Löwdin's projections, Al's p orbital along the axis of Vzz holds 0.80 electrons, and the two across it 0.81 each on average. These counts move charge from anions to cations, so they compare only between sites with like neighbours, and to about 0.03 electron. In our tests an imbalance of under 0.2 electron followed the gradient poorly.", "At Nb and Mo, a coarser mesh of k-points may change the gradient by up to a quarter, or by 0.04 × 10²¹ V/m² where it is small."]}, "run_times": {"this_property": ["r²SCAN single point with electric field gradients (8 atoms, 3,456 k-points): 20 s on 16 vCPUs (AMD EPYC).", "r²SCAN single point with electric field gradients (8 atoms, 1,458 k-points): 34 s on 4 vCPUs (AMD EPYC).", "r²SCAN single point (8 atoms, 686 k-points): 28 s on 4 vCPUs (AMD EPYC).", "Together these used 9.5 vCPU-minutes."]}}